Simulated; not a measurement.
{"formula": "Ca3Ti2O7", "space_group": "Imm2", "property": "dielectric response", "method": {"name": "r²SCAN perturbation theory, at 0 K", "program": "dft", "known_error": "In our tests against measurements, in r²SCAN, electronic permittivities under 5, in transition metals' compounds, were typically 10% off (4 crystals), and static ones over 40 were from 6 to 130% too high, the largest worst (8, mostly measured at room temperature)."}, "notes": ["The indices and the reflectance, at normal incidence, hold well below the gap and above the vibrations, and the polarisability is by Clausius and Mossotti's relation. A single permittivity is a mean over directions, and the single index and the reflectance follow from the mean electronic permittivity. The principal indices are listed lowest first, and the birefringence is their spread.", "Tensors have x along a and y in the plane of a and b, and a Born tensor is that of the atom at its site's listed position, with a row for each direction of the field. An element's sites are numbered in the structure's order.", "The listed frequencies are harmonic, at Γ and transverse, with each degenerate set given once. Stability away from Γ wasn't calculated.", "The static permittivity is for a cell that keeps its shape, so it leaves out any part from a piezoelectric strain.", "The remaining notes are on the crystal's structure and ground state.", "The gap in r²SCAN is typically 20 to 30% too narrow, by our tests."], "values": {"static_permittivity": 76.0, "electronic_permittivity": 4.81, "ionic_permittivity": 71.2, "refractive_index": 2.19, "principal_refractive_indices": [2.176, 2.191, 2.212], "birefringence": 0.036, "reflectance_below_the_gap": 0.14, "electronic_polarisability_Å3_per_formula_unit": 19.3, "static_permittivity_tensor": [[136, 0, 0], [0, 27.8, 0], [0, 0, 64.1]], "electronic_permittivity_tensor": [[4.89, 0, 0], [0, 4.8, 0], [0, 0, 4.73]], "born_charges_e": [{"site": "Ca1", "mean": 2.45, "tensor": [[2.55, 0, 0], [0, 2.29, 0], [0, 0, 2.5]]}, {"site": "Ca2", "mean": 2.49, "tensor": [[2.3, 0, 0], [0, 2.86, 0.11], [0, -0.07, 2.3]]}, {"site": "Ti", "mean": 6.24, "tensor": [[6.68, 0, 0], [0, 5.83, -0.04], [0, -0.03, 6.22]]}, {"site": "O1", "mean": -2.89, "tensor": [[-2.04, 0, 0], [0, -4.75, 0], [0, 0, -1.87]]}, {"site": "O2", "mean": -2.99, "tensor": [[-5.38, 0, 0], [0, -1.7, 0.01], [0, 0.05, -1.89]]}, {"site": "O3", "mean": -2.66, "tensor": [[-1.94, 0, 0], [0, -4.15, 0.13], [0, 0.06, -1.88]]}, {"site": "O4", "mean": -2.86, "tensor": [[-1.91, 0, 0], [0, -1.61, 0.06], [0, 0.02, -5.07]]}], "infrared_active_frequencies_cm-1": [93, 94, 101, 103, 123, 147, 194, 204, 210, 230, 232, 235, 259, 265, 270, 272, 292, 293, 294, 305, 329, 501, 543, 600, 611, 620, 680, 746], "permittivity_that_each_adds": [0.15, 36.9, 1.93, 5.51, 10.3, 0.04, 1.8, 0.03, 0.3, 0.87, 4.05, 0.22, 0.09, 0.0, 1.01, 0.98, 0.08, 0.84, 0.15, 0.9, 3.17, 0.01, 0.55, 0.63, 0.0, 0.63, 0.0, 0.0], "other_optical_frequencies_cm-1": [87, 147, 220, 264, 588], "highest_polar_longitudinal_frequency_cm-1": 825}, "measured": ["Measured on Ca3Ti2O7 (Cmc21): refractive index 2.22 (at 589 nm, greatest principal value, annealed at 1200 C).", "Measured on Ca3Ti2O7 (Cmc21): refractive index 2.16 (at 589 nm, least principal value).", "Measured on Ca3Ti2O7 (Cmc21): refractive index 2.22 (at 589 nm, in the basal plane).", "Measured on Ca3Ti2O7 (Cmc21): static permittivity 55 (ceramic, 298 K, at 1 MHz).", "Measured on Ca3Ti2O7 (Cmc21): static permittivity 46 (ceramic, at 2.69 GHz)."], "structure": {"cell": {"a": 3.84, "b": 19.425, "c": 3.882}, "sites": [["Ca", "2a", 0, 0, 0], ["Ca", "4d", 0, 0.1851, 0.0416], ["Ti", "4d", 0, 0.3991, 0.0499], ["O", "2b", 0, 0.5, 0.0966], ["O", "4d", 0, 0.0986, 0.5791], ["O", "4d", 0, 0.3004, 0.0902], ["O", "4d", 0, 0.4007, 0.5739]], "relaxed_in": "r²SCAN", "starting_structure": "a calculated one from the Alexandria database"}, "ground_state": {"method": "r²SCAN", "program": "dft", "energy_above_hull_meV_per_atom": 45, "magnetic_order": "none"}, "notes_on_the_results": {"notes": ["Of the 71.2 that the ions add to the mean permittivity, 36.9 comes from the vibration at 94 cm⁻¹ (kinetic energy 60% O and 40% Ca) and 10.3 from that at 123 cm⁻¹ (67% Ca and 32% O). The lowest vibration that adds 0.1 or more is at 93 cm⁻¹ (60% Ca, 21% Ti and 18% O), and adds 0.15. The polar vibrations' mean frequency, weighted by what each adds and taken over inverse squares, is 110 cm⁻¹.", "The lowest optical vibration's kinetic energy is 60% Ca, 26% Ti and 14% O, and the highest one's 95% O.", "The remaining notes are on the crystal's structure and ground state.", "Another structure of this formula, one from the Materials Project in space group Cmc2_1, lies 35 meV per atom below the crystal."]}, "run_times": {"this_property": ["r²SCAN DFPT Γ-point phonons, permittivity and Born charges with their ground state (12 atoms, 60 k-points, further k-points of its own for the field's response): 32 s on 16 vCPUs (Intel Xeon).", "r²SCAN DFPT Γ-point phonons with their ground state (12 atoms, 240 k-points): 40 s on 16 vCPUs (Intel Xeon).", "Together these used 19 vCPU-minutes."]}}